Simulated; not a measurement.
{"formula": "Bi(AsF6)F2", "space_group": "P2_1/m", "property": "electronic permittivity and Born charges", "method": {"name": "HSE06 perturbation theory, with the ions held, on the structure from r²SCAN+rVV10", "program": "dft", "known_error": "In our tests of HSE06 on 19 crystals without moments, the electronic permittivity was typically 2% from the measured one, and at worst 35% too low."}, "notes": ["The indices and the reflectance, at normal incidence, hold well below the gap and above the vibrations, and the polarisability is by Clausius and Mossotti's relation. A single permittivity is a mean over directions, and the single index and the reflectance follow from the mean electronic permittivity. The principal indices are listed lowest first, and the birefringence is their spread.", "Tensors have x along a and y in the plane of a and b, and a Born tensor is that of the atom at its site's listed position, with a row for each direction of the field. An element's sites are numbered in the structure's order.", "The values leave out spin–orbit coupling.", "The remaining notes are on the crystal's structure and ground state.", "Without spin–orbit coupling, the gap in r²SCAN+rVV10 of a compound of Pb, Bi or Po can be far wider than the real one, as it is in PbTe and Bi₂Te₃.", "With spin–orbit coupling a gap in r²SCAN+rVV10 is usually too narrow, so it needn't be nearer the real one than the gap without."], "caution": "Some of these results are doubtful; see the notes after them.", "values": {"electronic_permittivity": 2.38, "refractive_index": 1.54, "principal_refractive_indices": [1.515, 1.529, 1.583], "birefringence": 0.068, "reflectance_below_the_gap": 0.046, "electronic_polarisability_Å3_per_formula_unit": 10.2, "electronic_permittivity_tensor": [[2.31, 0, -0.02], [0, 2.51, 0], [-0.02, 0, 2.33]], "born_charges_e": [{"site": "Bi", "mean": 4.16, "tensor": [[3.81, 0, -0.21], [0, 4.94, 0], [-0.14, 0, 3.73]]}, {"site": "As", "mean": 4.31, "tensor": [[4.1, 0, 0.46], [0, 4.22, 0], [0.24, 0, 4.6]]}, {"site": "F1", "mean": -0.8, "tensor": [[-1.05, 0, 0.12], [0, -0.61, 0], [0.1, 0, -0.73]]}, {"site": "F2", "mean": -1.04, "tensor": [[-1.23, 0, -0.76], [0, -0.62, 0], [-0.47, 0, -1.26]]}, {"site": "F3", "mean": -1.16, "tensor": [[-0.67, 0, -0.34], [0, -0.58, 0], [-0.59, 0, -2.24]]}, {"site": "F4", "mean": -0.98, "tensor": [[-1.21, 0, 0.31], [0, -0.88, 0], [0.4, 0, -0.85]]}, {"site": "F5", "mean": -1.26, "tensor": [[-1.05, 0.58, 0.07], [0.77, -1.84, -0.66], [0.08, -0.51, -0.87]]}, {"site": "F6", "mean": -0.99, "tensor": [[-0.82, 0.35, 0.14], [0.29, -1.4, -0.21], [0.15, -0.27, -0.75]]}]}, "structure": {"cell": {"a": 6.551, "b": 6.007, "c": 7.313, "beta": 109.21}, "sites": [["Bi", "2e", 0.0886, 0.25, 0.4008], ["As", "2e", 0.6837, 0.25, 0.8147], ["F", "2e", 0.4809, 0.25, 0.91], ["F", "2e", 0.5051, 0.25, 0.575], ["F", "2e", 0.8786, 0.25, 0.048], ["F", "2e", 0.9002, 0.25, 0.7224], ["F", "4f", 0.1824, 0.5163, 0.626], ["F", "4f", 0.3067, 0.0383, 0.1907]], "relaxed_in": "r²SCAN+rVV10", "starting_structure": "a guess, made by putting other elements into another crystal's structure, and relaxing or resizing it with learned potentials"}, "ground_state": {"method": "r²SCAN+rVV10", "program": "dft", "energy_above_hull_meV_per_atom": 0, "magnetic_order": "none"}, "notes_on_the_results": {"notes": ["The structure's stability wasn't tested in HSE06. In r²SCAN+rVV10 a vibration at Γ is imaginary, at 29i cm⁻¹."]}, "run_times": {"this_property": ["HSE06 single point (20 atoms, 12 k-points): 15 s on 16 vCPUs (AMD EPYC).", "HSE06 DFPT permittivity and Born charges with their ground state (20 atoms, 12 k-points, further k-points of its own for the field's response): 65 s on 16 vCPUs (AMD EPYC).", "Together these used 21 vCPU-minutes."]}}